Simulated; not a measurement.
{"formula": "AsN2H6", "space_group": "P-1", "property": "effective masses", "method": {"name": "r²SCAN+rVV10 without spin–orbit coupling or phonons, as the bare bands' conductivity masses, averaged over each edge's carriers at 300 K", "program": "The DFT code and BoltzTraP2 26.3.1"}, "notes": ["A carrier's mass is the harmonic mean over directions.", "The distance to the next band is the least at one k-point, among the states within 0.1 eV of the edge.", "Coordinates of k are in the reciprocal axes of the conventional cell."], "caution": "Some of these results are doubtful; see the notes after them.", "values": {"electron_mass_mₑ": 0.24, "electron_masses_by_direction_mₑ": {"along a": 0.08, "at 13° from b": 12, "at 13° from the normal to the ab plane": 24}, "electron_density_of_states_mass_mₑ": 1.9, "effective_density_of_conduction_states_at_300_K_per_cm3": 6.8e+19, "conduction_bottom_at": "zone-boundary point k = (0.5, 0.5, 0.5)", "distance_to_the_next_conduction_band_eV": 2.98, "hole_mass_mₑ": 0.27, "hole_masses_by_direction_mₑ": {"along a": 0.09, "at 6° from c": 20, "at 5° from the normal to the ac plane": 42}, "hole_density_of_states_mass_mₑ": 3.1, "effective_density_of_valence_states_at_300_K_per_cm3": 1.4e+20, "valence_top_at": "zone-boundary point k = (0.5, 0, 0)", "distance_to_the_next_valence_band_eV": 1.28}, "structure": {"cell": {"a": 3.409, "b": 5.69, "c": 9.9, "alpha": 78.1, "beta": 86.8, "gamma": 89.9}, "sites": [["As", "2i", 0.2454, 0.1414, 0.4729], ["N", "2i", 0.3001, 0.3845, 0.8016], ["N", "2i", 0.6581, 0.8495, 0.8703], ["H", "2i", 0.0051, 0.3699, 0.8244], ["H", "2i", 0.0501, 0.1496, 0.1575], ["H", "2i", 0.5694, 1.0241, 0.8494], ["H", "2i", 0.3877, 0.5499, 0.8155], ["H", "2i", 0.3357, 0.3897, 0.6984], ["H", "2i", 0.6357, 0.7938, -0.0248]], "relaxed_in": "r²SCAN+rVV10", "starting_structure": "a calculated one from the Alexandria database"}, "ground_state": {"method": "r²SCAN+rVV10", "program": "dft", "energy_above_hull_meV_per_atom": 63, "magnetic_order": "none"}, "notes_on_the_results": {"notes": ["The gap of these bands, 0.35 eV, is well under HSE06's with spin–orbit coupling, 0.60, so a light band's mass is probably too light.", "A check of the slopes at some points suggests that the interpolation makes the holes about 11% too heavy.", "The remaining notes are on the crystal's structure and ground state.", "The crystal's relaxation moved far from the starting structure.", "In r²SCAN+rVV10, a gap as narrow as this crystal's is often half the real one, or less."], "on_the_method": {"known_error": "These bands' gap is far from HSE06's, which our tests don't cover, and a light band's mass can then be off by a factor of two or more."}}, "run_times": {"this_property": ["r²SCAN+rVV10 single point with band energies, 5 runs (18 atoms, 140 k-points): from 5 s (bands at 284 k-points) to 14 s (bands at 320 k-points) on 16 vCPUs, summing to 53 s.", "BoltzTraP2, band interpolation and Boltzmann transport (18 atoms, 2 bands, 683 irreducible k-points): 10 s on 4 vCPUs (AMD EPYC).", "Together these used 15 vCPU-minutes."]}}